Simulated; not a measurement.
{"formula": "Sc4CoRu2Ga", "space_group": "R-3m", "property": "Mössbauer parameters", "of": {"nucleus": "99Ru"}, "method": {"name": "r²SCAN", "program": "dft", "known_error": "In our tests its isomer shifts missed 11 measured ones by 0.06 mm/s on average, of a range of 1.9."}, "notes": ["The parameters are for atoms at rest. Velocities are for the γ ray of 89.4 keV. The coupling is eQVzz, for the excited level's tabulated quadrupole moment Q of +231 mb (Stone, IAEA, INDC(NDS)-0833, 2021).", "The hyperfine field rests on the calculated magnetic order, leaves out its orbital and dipolar parts, which can be as large, and isn't given as a value. In our tests on two oxides, with parallel spins, it was 0.9 and 2.9 times the measured one.", "The isomer shift is against Ru metal, from the density at the nucleus by a straight line that is fitted to the measured shifts of 11 sites. Four of those are complex ions, which we calculated in salts of our own choice. We haven't compared this nucleus's calculated couplings with measured ones.", "The gradients are those of the magnetic state, whose order, uneven filling of the orbitals or slight distortion can give a site a gradient or an asymmetry that the structure's symmetry forbids.", "The remaining notes are on the crystal's structure and ground state.", "r²SCAN puts the magnetic metals Cr, Fe and Co too low in energy beside many of their compounds, so one that has been made can seem unstable, most of all where that element is among its competing phases.", "A non-collinear magnetic order, of which none was calculated, may be lower.", "r²SCAN can give a metal moments that are too large, or that the real one lacks, and can choose the wrong order."], "caution": "The crystal's structure or ground state is in some doubt; see the notes after the results.", "structure": {"cell": {"a": 4.553, "c": 22.313}, "sites": [["Sc", "6c", 0, 0, 0.1205], ["Sc", "6c", 0, 0, 0.3715], ["Co", "3a", 0, 0, 0], ["Ru", "6c", 0, 0, 0.2486], ["Ga", "3b", 0, 0, 0.5]], "relaxed_in": "r²SCAN", "starting_structure": "a calculated one from the Alexandria database"}, "values": {"sites": {"Ru": {"isomer_shift_mm_per_s": 0.05, "quadrupole_coupling_mm_per_s": -0.08, "Vzz_1e21_V_per_m2": -0.99, "asymmetry": 0.36, "Vzz_axis": "along c (towards a neighbouring Sc)", "contact_hyperfine_field_T": null}}}, "ground_state": {"method": "r²SCAN", "program": "dft", "energy_above_hull_meV_per_atom": 30, "magnetic_order": "antiferromagnetic"}, "notes_on_the_results": {"notes": ["At Ru the calculation gives a contact hyperfine field of size 4.2 T.", "By Löwdin's projections, Ru's d orbitals hold 7.57 electrons, and dxy + dx²−y² − (dxz + dyz)/2 − dz² is 0.00, with z along the axis of Vzz. These counts move charge from anions to cations, so they compare only between sites with like neighbours, and to about 0.03 electron. A positive imbalance makes Vzz more positive, but uneven p orbitals, which aren't counted, often outweigh it.", "The remaining notes are on the crystal's structure and ground state.", "In its magnetic order, a distortion strains the crystal by up to 0.5%, which is averaged out in the structure that is given."]}, "run_times": {"this_property": ["r²SCAN single point with electric field gradients, 6 runs (16 atoms, spin-polarised): from 66 s (384 k-points) to 2.4 min (768 k-points) on 16 vCPUs (AMD EPYC), summing to 10 min.", "r²SCAN single point, 2 runs (16 atoms, 432 k-points, spin-polarised): 1.7 to 2.3 min each on 16 vCPUs (AMD EPYC).", "Together these used 3.8 vCPU-hours."]}}